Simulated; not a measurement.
{"formula": "Ba2LaF8", "space_group": "Immm", "property": "orbital make-up of the electronic states", "method": {"name": "r²SCAN, with Löwdin's projections of the states", "program": "our DFT code", "known_error": "In our tests on 61 crystals, our DFT code and VASP agreed within 0.05 eV on a centre and 1 point on a share nine times in ten, but another choice of orbitals often changes a share by 10 to 60% of itself, and typically moves a centre by 0.1 eV, or by 0.3 for an early metal's d and 0.7 for a metal's p."}, "notes": ["Our DFT code projects the states on free atoms' orbitals, made orthogonal by Löwdin's method, and our own script averages over energy, so counts and shares are approximate.", "A shell's centre is the mean energy of the middle 80% of its filled states, over all its element's atoms, and its marks are the means around their 10% and 90% points. Its count includes its share of the bonds, so a formally empty shell has one too.", "What a shell has below the lowest energy that is counted, as in the 2s bands of N, O and F, is left out, so its count can be short.", "Energies are from the Fermi level, and states are counted down to −12 eV, or −17 for Ba 5p. A shell may have gaps between its marks, so its centre is a mean and needn't be a level. Weight in a distant band can pull a mark far out, and the centre too.", "Densities of states are of both spins, and are converged to about 5%, except beside narrow peaks and in dips. Those at the Fermi level are averaged over about 0.1 eV, so beside a steep edge they take in its tail.", "The rest of the states lies in shells that aren't named, such as most elements' outer s, or in no orbital, as between the atoms. Most metals' empty p shells aren't projected on, so their neighbours' counts and shares take in part of that weight.", "The empty d shell of Ba is projected on for the shares, and not for the counts.", "The d shells of Ba and La are wide enough to take in part of the neighbours' states, so their weight in the filled states and at the Fermi level can be too high.", "The f shell of La is empty in the free atom, so its count is mixed in from other states, and its weight in the filled states and at the Fermi level depends much on the projection.", "These states are calculated without spin–orbit coupling, which would split Ba 5p.", "The remaining notes are on the crystal's structure and ground state.", "r²SCAN can give a metal moments that are too large, or that the real one lacks, and can choose the wrong order."], "caution": "The crystal's structure or ground state is in some doubt; see the notes after the results.", "structure": {"cell": {"a": 4.425, "b": 5.963, "c": 12.85}, "sites": [["Ba", "4i", 0, 0, 0.3222], ["La", "2a", 0, 0, 0], ["F", "4h", 0, 0.2744, 0.5], ["F", "4j", 0.5, 0, 0.1824], ["F", "8l", 0, 0.2586, 0.1396]], "relaxed_in": "r²SCAN", "starting_structure": "a calculated one from the Alexandria database"}, "values": {"filled_shells": {"Ba 5p": {"electrons_per_atom": 5.9, "centre_eV": -8.45, "lower_mark_eV": -8.6, "upper_mark_eV": -7.0}, "La 5d": {"electrons_per_atom": 0.9, "centre_eV": -2.19, "lower_mark_eV": -2.9, "upper_mark_eV": -1.4}, "La 4f": {"electrons_per_atom": 0.2, "centre_eV": -1.31, "lower_mark_eV": -2.2, "upper_mark_eV": -0.6}, "F 2p": {"electrons_per_atom": 5.6, "centre_eV": -1.4, "lower_mark_eV": -2.5, "upper_mark_eV": -0.5}}, "states_at_the_fermi_level_per_eV_per_atom": 0.44, "mean_states_per_eV_per_atom_in_ranges_from_the_fermi_level": {"−1.5 to 0 eV": 1.62, "−0.3 to 0 eV": 0.34, "0 to 0.3 eV": 0.31, "0 to 1.5 eV": 0.061}, "shares_at_the_fermi_level_percent": {"F 2p": 97, "Ba 5d": 1, "the rest": 2}, "states_at_the_fermi_level_per_eV_per_atom_of_its_element": {"Ba 5d": 0.017, "La 5d": 0.013, "La 4f": 0.013, "F 2p": 0.58}}, "ground_state": {"method": "r²SCAN", "program": "our DFT code", "energy_above_hull_meV_per_atom": 59, "magnetic_order": "ferromagnetic", "kind_of_order_is_decided_in_this_method": false}, "notes_on_the_results": {"notes": ["Within 1.5 eV of the Fermi level the density of states, per eV and atom and averaged over about 0.1 eV, is highest (2.53) at −1.00 eV. It stays above half of that from −2.48 to −0.43 eV, which reaches beyond those 1.5 eV. Within 1.5 eV of the Fermi level it is lowest (0.000) at the upper end of that range.", "The remaining notes are on the crystal's structure and ground state.", "The crystal's relaxation began in space group C2/m with 11 atoms in the primitive cell, and ended within 0.03 Å of the higher symmetry of space group Immm.", "The magnetic order is undecided, since the lowest states are too close to rank with confidence.", "The ground state's Fermi level lies about 0.2 eV below a gap of about 6.6 eV, with 1 hole between them for every 11 atoms. The crystal's carriers and moments are those of holes in its anions' p bands. A functional without exact exchange spreads such holes too far, and so can a hybrid on the same symmetric structure. A real crystal would probably trap them, on single anions or in bonds between two, and not be a magnetic metal."]}, "run_times": {"this_property": ["Our DFT code, r²SCAN single point with density of states, 2 runs (11 atoms, 567 k-points, 3,072-point k-mesh for the density of states, spin-polarised): 1.8 to 1.9 min each on 16 vCPUs (AMD EPYC).", "Of these, the runs added for the analysis of the shells (methods run: r²SCAN) used 30 vCPU-minutes.", "Of these, the runs added for the analysis of the Fermi level (methods run: r²SCAN) used 29 vCPU-minutes.", "A calculation may also rest on runs that weren't added for it."]}}